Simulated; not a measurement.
{"formula": "Mg2CuSn", "space_group": "P2_1/m", "property": "plasma frequency and Fermi velocity", "method": {"name": "r²SCAN", "program": "The DFT code and BoltzTraP2 26.3.1", "known_error": "In our tests on 28 metals, its plasma frequencies missed the measured ones by 13% in the median and were mostly too high, most of all in the magnets Fe and FeSn, at 1.7 and 2.6 times the measured."}, "notes": ["BoltzTraP2 interpolated the bands from 944 irreducible k-points. The sums over the Fermi surface are at 300 K, without spin–orbit coupling. The plasma frequency is Drude's, unscreened. All electrons are taken to have one mean free path λ, which isn't calculated. Correlations that make electrons heavier are left out."], "values": {"plasma_frequency_eV": 5.31, "rms_fermi_velocity_1e5_m_per_s": 8.73, "resistivity_times_mean_free_path_1e-16_ohm_m2": 16.3, "lowest_plasma_frequency_eV": 3.6, "highest_plasma_frequency_eV": 6.02, "resistivity_times_mean_free_path_along_best_axis_1e-16_ohm_m2": 12.9, "resistivity_times_mean_free_path_along_worst_axis_1e-16_ohm_m2": 30.1}, "structure": {"cell": {"a": 5.611, "b": 4.368, "c": 6.906, "beta": 112.46}, "sites": [["Mg", "2e", 0.1335, 0.25, 0.4208], ["Mg", "2e", 0.248, 0.25, 0.911], ["Cu", "2e", 0.6178, 0.25, 0.3239], ["Sn", "2e", 0.6791, 0.25, 0.7691]], "relaxed_in": "r²SCAN", "starting_structure": "a calculated one from the Alexandria database"}, "ground_state": {"method": "r²SCAN", "program": "dft", "energy_above_hull_meV_per_atom": 114, "magnetic_order": "none"}, "notes_on_the_results": {"notes": ["The plasma frequency is 6.02 eV at 2° from c, 5.95 along b and 3.60 at 2° from the normal to the bc plane, with a root mean square of 5.31. On their own k-mesh, these sums have 0.28 states per eV and atom at the Fermi level.", "The resistivity times λ is 12.9 × 10⁻¹⁶ Ω m² along b, 13.5 along c and 30.1 normal to the bc plane, with a harmonic mean of 16.3."]}, "run_times": {"this_property": ["r²SCAN single point with band energies, 5 runs (8 atoms, 270 k-points): from 5 s (bands at 144 k-points) to 19 s (bands at 944 k-points) on 16 vCPUs (AMD EPYC), summing to 58 s.", "BoltzTraP2, band interpolation and Boltzmann transport, 3 runs (8 atoms, 6 bands): from 8 s (144 irreducible k-points) to 23 s (944 irreducible k-points) on 4 vCPUs (AMD EPYC), summing to 39 s.", "Together these used 18 vCPU-minutes."]}}